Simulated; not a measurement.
{"formula": "Sr3Ti2O7", "space_group": "I4/mmm", "property": "the band gap in LAK, TASK, mTASK or HLE17, semilocal stand-ins for a hybrid", "method": {"name": "a meta-GGA made for gaps, starting from the crystal as relaxed in r²SCAN", "program": "VASP 6.6.1", "settings": {"functional": "mTASK"}, "run_in": "mTASK", "in_general": "Each meta-GGA is self-consistent on the ground state's structure and magnetic order, without spin–orbit coupling. In our tests against measured gaps, mean errors for s–p semiconductors and wide-gap insulators were: TASK +0.1 and −0.5 eV, mTASK +0.4 and +0.5, LAK −0.2 and −2.4, HLE17 −0.3 and −1.7, and r²SCAN −0.6 and −2.5. All were low for oxides with empty d shells, and TASK averaged −0.7 in oxides and fluorides. VASP gives the levels, and our own scripts find the band edges. Any check in GPAW calls Libxc through a wrapper of our own for LAK and HLE17, and makes some of its PAW files afresh."}, "values": {"band_gap_in_mTASK_in_eV": 2.99, "excess_of_the_least_direct_gap_over_the_band_gap_in_mTASK_in_eV": 0.23}, "structure": {"cell": {"a": 3.902, "c": 20.343}, "sites": [["Sr", "2a", 0, 0, 0], ["Sr", "4e", 0, 0, 0.1843], ["Ti", "4e", 0, 0, 0.4024], ["O", "2b", 0, 0, 0.5], ["O", "4e", 0, 0, 0.3064], ["O", "8g", 0, 0.5, 0.0961]], "relaxed_in": "r²SCAN", "starting_structure": "a measured one from the Crystallography Open Database"}, "notes_on_the_results": {"notes": ["Band gap in mTASK, by VASP, on the structure that r²SCAN gave: 2.99 eV, indirect, from the zone-boundary point k = (0.5, 0.5, 0) to Γ. The least direct gap is 3.22 eV, at Γ. Here k is in the reciprocal axes of the conventional cell.", "Band gap in r²SCAN itself, by our DFT code in the ground state: 2.35 eV, indirect, from the zone-boundary point k = (0.5, 0.5, 0) to Γ."]}, "run_times": {"this_calculation": ["VASP, mTASK ground state and band-edge search (12 atoms, 64 k-points): 1.8 min on 16 vCPUs (AMD EPYC)."]}}